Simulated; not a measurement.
{"formula": "TeO2", "space_group": "P4_12_12", "property": "a dopant's or impurity's charge states, levels and formation energy", "of": {"defect": "interstitial P"}, "series": ["Guests between the atoms in TeO2 (P4_12_12)", "P between the atoms in different crystals"], "results": {"r²SCAN": {"method": {"name": "r²SCAN supercell at one k-point, searched from several starting structures in PBEsol, corrected for its size, and set against HSE06's band edges", "program": "VASP 6.6.1 for the supercells and the alignment of the band edges, and our DFT code for the host's permittivities, gap in HSE06 and competing phases, with our own scripts for the search, the relaxations and the size correction", "known_error": "As it's run here, against 10 measured levels of interstitials (all in Si or Ge), this method was 0.08 eV off on average, or 7% of the gap (18% at worst), where guessing mid-gap is 27% off. Any that it didn't find in the gap (2) count as at its edge. That passed our mark. The tests of the method as it's run here weren't blind: the calculation, and our rules for which values count, were refined after results on those cases had been seen, though nothing was fitted to them. Formation energies were checked only for 8 interstitial 3d metals in Si, and were 0.43 eV (16%) from measured ones on average, and mostly too low.", "formation_energies": "They are VASP's, and aren't shifted to our DFT code's, since no repeat in that code gave one. Only one of the host's elements is set by our DFT code's formation energy of the host. VASP's PAW files here are lighter, and on 247 binary compounds such files' formation energies differed from our DFT code's by 2% on average, but by up to 0.6 eV an ion in oxides."}, "values": {"stable_charges": null, "transition_levels": null, "formation_energy_with_fermi_level_at_valence_band_top_eV": null, "formation_energy_with_fermi_level_in_mid_gap_eV": null}}, "HSE06": {"method": {"name": "HSE06 supercell at one k-point, with the atoms relaxed from where r²SCAN left them after a search in PBEsol, and also from where the other hybrid did, and corrected for its size", "program": "Our DFT code, after the semilocal runs in VASP 6.6.1, with our own scripts for the search, the relaxations and the size correction", "known_error": "As it's run here, against 9 measured levels of interstitials (all in Si or Ge), this method was 0.13 eV off on average, or 12% of the gap (28% at worst), where guessing mid-gap is 26% off. Any that it didn't find in the gap (2) count as at its edge. That missed our pass mark, since it lacked over a fifth of the levels. It gave no value for 1 more. The tests of the method as it's run here weren't blind: the calculation, and our rules for which values count, were refined after results on those cases had been seen, though nothing was fitted to them."}, "values": {"stable_charges": null, "transition_levels": null}}, "DD-RSH-CAM": {"method": {"name": "DD-RSH-CAM supercell at one k-point, with the atoms relaxed from where r²SCAN left them after a search in PBEsol, and also from where the other hybrid did, and corrected for its size", "program": "Our DFT code, after the semilocal runs in VASP 6.6.1, with our own scripts for the search, the relaxations and the size correction", "known_error": "As it's run here, against 9 measured levels of interstitials (all in Si or Ge), this method was 0.23 eV off on average, or 20% of the gap (54% at worst), and mostly too high, where guessing mid-gap is 26% off. Any that it didn't find in the gap (2) count as at its edge. That missed our pass mark, since it lacked over a fifth of the levels. It gave no value for 1 more. The tests of the method as it's run here weren't blind: the calculation, and our rules for which values count, were refined after results on those cases had been seen, though nothing was fitted to them."}, "values": {"stable_charges": null, "transition_levels": null}}}, "explaining_quantities": {"about": "These are for the first supercell, and the charges that came out stable, except those whose energy is only an estimate. Each functional relaxes from the last one's structure, and stops once it's predicted to gain under 8 meV more (16 in r²SCAN, after its first step), so distances may be a few hundredths of an Å off its own minimum, or still the last one's. One k-point can split bonds that should be equal, by as much as 6% for a soft centre in a narrow gap, and so a splitting of that size doesn't show a real distortion. A guest's move off its site may be false too. Orbitals are Kohn–Sham ones at the supercell's one k-point, which misses the band edges, and count from that functional's own valence-band top with no correction for the cell's charge, so they aren't transition levels. The nearest atoms needn't all be bonded.", "host_band_edges_on_r²SCAN's_structure_with_the_mean_potentials_aligned": {"r²SCAN": {"valence_band_top_eV": 0.0, "conduction_band_bottom_eV": 3.41}, "HSE06": {"valence_band_top_eV": -0.56, "conduction_band_bottom_eV": 3.61}}, "r²SCAN": {"moments_and_shares": "within VASP's atomic spheres", "by_charge": {"+5": {"is_settled": false, "nearest_atoms_Å": {"O": [1.53, 1.53, 1.56, 1.57]}, "largest_move_of_a_host_atom_Å": 0.84, "the_cell's_moment_μB": 0, "highest_filled_orbital": {"eV": 0.19, "percent_on_the_guest": 0}, "lowest_empty_orbital": {"eV": 2.76, "percent_on_the_guest": 0}}, "+4": {"is_settled": false, "nearest_atoms_Å": {"O": [1.52, 1.52, 1.55, 1.58]}, "largest_move_of_a_host_atom_Å": 0.95, "the_cell's_moment_μB": 1, "moment_on_the_guest_μB": 0.0, "highest_filled_orbital": {"eV": 0.99, "percent_on_the_guest": 0}, "lowest_empty_orbital": {"eV": 2.28, "percent_on_the_guest": 0}}, "+3": {"is_settled": false, "nearest_atoms_Å": {"O": [1.51, 1.51, 1.56], "Te": [2.46]}, "largest_move_of_a_host_atom_Å": 1.29, "the_cell's_moment_μB": 0, "highest_filled_orbital": {"eV": 0.29, "percent_on_the_guest": 4}, "lowest_empty_orbital": {"eV": 3.14, "percent_on_the_guest": 1}}, "+1": {"is_settled": false, "nearest_atoms_Å": {"O": [1.54, 2.72], "Te": [2.61]}, "largest_move_of_a_host_atom_Å": 1.26, "the_cell's_moment_μB": 0, "highest_filled_orbital": {"eV": 1.22, "percent_on_the_guest": 16}, "lowest_empty_orbital": {"eV": 3.43, "percent_on_the_guest": 8}}, "-1": {"is_settled": false, "nearest_atoms_Å": {"O": [1.56, 2.73], "Te": [2.53]}, "largest_move_of_a_host_atom_Å": 1.24, "the_cell's_moment_μB": 0, "highest_filled_orbital": {"eV": 1.4, "percent_on_the_guest": 6}, "lowest_empty_orbital": {"eV": 3.34, "percent_on_the_guest": 1}}}}, "HSE06": {"moments_and_shares": "Hirshfeld's and Voronoi's, in our DFT code", "by_charge": {"+5": {"is_settled": false, "nearest_atoms_Å": {"O": [1.52, 1.52, 1.55, 1.59]}, "largest_move_of_a_host_atom_Å": 0.87, "the_cell's_moment_μB": 0, "highest_filled_orbital": {"eV": 0.18, "percent_on_the_guest": 0}, "lowest_empty_orbital": {"eV": 3.62, "percent_on_the_guest": 1}}, "+3": {"is_settled": false, "nearest_atoms_Å": {"O": [1.51, 1.51, 1.56], "Te": [2.45]}, "largest_move_of_a_host_atom_Å": 1.31, "the_cell's_moment_μB": 0, "highest_filled_orbital": {"eV": 0.24, "percent_on_the_guest": 8}, "lowest_empty_orbital": {"eV": 3.98, "percent_on_the_guest": 1}}, "+1": {"is_settled": false, "nearest_atoms_Å": {"O": [1.54, 2.74], "Te": [2.59]}, "largest_move_of_a_host_atom_Å": 1.25, "the_cell's_moment_μB": 0, "highest_filled_orbital": {"eV": 1.32, "percent_on_the_guest": 22}, "lowest_empty_orbital": {"eV": 4.23, "percent_on_the_guest": 9}}, "-1": {"is_settled": false, "nearest_atoms_Å": {"O": [1.55, 1.6, 2.72], "Te": [2.51]}, "largest_move_of_a_host_atom_Å": 1.24, "the_cell's_moment_μB": 0, "highest_filled_orbital": {"eV": 1.5, "percent_on_the_guest": 9}, "lowest_empty_orbital": {"eV": 4.16, "percent_on_the_guest": 1}}}}, "DD-RSH-CAM": {"moments_and_shares": "Hirshfeld's and Voronoi's, in our DFT code", "by_charge": {"+5": {"is_settled": false, "nearest_atoms_Å": {"O": [1.51, 1.51, 1.54, 1.57]}, "largest_move_of_a_host_atom_Å": 0.87, "the_cell's_moment_μB": 0, "highest_filled_orbital": {"eV": 0.06, "percent_on_the_guest": 0}, "lowest_empty_orbital": {"eV": 4.38, "percent_on_the_guest": 1}}, "+3": {"is_settled": false, "nearest_atoms_Å": {"O": [1.48, 1.49, 1.55], "Te": [2.44]}, "largest_move_of_a_host_atom_Å": 1.4, "the_cell's_moment_μB": 0, "highest_filled_orbital": {"eV": 0.16, "percent_on_the_guest": 6}, "lowest_empty_orbital": {"eV": 4.78, "percent_on_the_guest": 2}}, "+1": {"is_settled": false, "nearest_atoms_Å": {"O": [1.52, 1.6, 2.79], "Te": [2.6]}, "largest_move_of_a_host_atom_Å": 1.24, "the_cell's_moment_μB": 0, "highest_filled_orbital": {"eV": 1.4, "percent_on_the_guest": 23}, "lowest_empty_orbital": {"eV": 4.97, "percent_on_the_guest": 10}}, "-1": {"is_settled": false, "nearest_atoms_Å": {"O": [1.53, 1.59, 2.72], "Te": [2.5]}, "largest_move_of_a_host_atom_Å": 1.24, "the_cell's_moment_μB": 0, "highest_filled_orbital": {"eV": 1.53, "percent_on_the_guest": 10}, "lowest_empty_orbital": {"eV": 4.96, "percent_on_the_guest": 1}}}}}, "structure": {"host": {"relaxed_in": "r²SCAN", "relaxed_by": "our DFT code", "cell": {"a": 4.844, "c": 7.703}, "sites": [["Te", "4a", 0.0299, 0.0299, 0], ["O", "8b", 0.1388, 0.2619, 0.1841]], "starting_structure": "a measured one from the Crystallography Open Database"}, "defect_in_r²SCAN": {"supercell_vectors_Å": [[-9.689, 0.0, 0.0], [0.0, -9.689, 0.0], [-4.844, -4.844, 7.703]], "the_16_nearest_atoms_from_the_guest_by_charge_Å": {"+5, not settled": [["O", 1.5, -0.17, -0.23], ["O", -0.16, 1.5, 0.23], ["O", -0.72, -0.74, -1.17], ["O", -0.73, -0.7, 1.19], ["Te", -1.95, -1.95, 0.05], ["Te", 0.81, 0.99, -2.63], ["Te", 1.02, 0.81, 2.64], ["O", -3.09, -0.19, -0.28], ["O", -0.19, -3.08, 0.35], ["Te", -1.59, 3.17, -0.11], ["Te", 3.18, -1.61, 0.14], ["O", 1.31, -0.56, -3.49], ["O", -0.54, 1.3, 3.49], ["O", -2.37, 1.89, -2.43], ["O", 1.92, -2.4, 2.45], ["O", 3.7, -0.41, 1.48]], "+4, not settled": [["O", 1.5, -0.21, -0.1], ["O", -0.21, 1.51, 0.0], ["O", -0.7, -0.83, -1.1], ["O", -0.74, -0.61, 1.26], ["Te", -1.92, -1.95, 0.33], ["Te", 0.8, 0.88, -2.66], ["Te", 1.17, 0.95, 2.56], ["O", -3.08, -0.17, -0.1], ["O", -0.2, -3.07, 0.59], ["Te", -1.61, 3.14, 0.01], ["Te", 3.24, -1.65, 0.27], ["O", -2.25, 1.57, -2.41], ["O", 1.36, -0.71, -3.43], ["O", -0.26, 1.29, 3.74], ["O", 1.86, -2.44, 2.56], ["O", 3.71, -0.37, 1.54]], "+3, not settled": [["O", 1.11, 0.69, -0.75], ["O", -0.38, 0.64, 1.32], ["O", 0.22, -1.54, 0.08], ["Te", -2.08, -0.26, -1.3], ["O", -0.88, 0.27, -2.69], ["Te", 0.92, 2.54, 1.45], ["O", 2.16, -1.13, 1.89], ["O", -0.04, 3.24, -0.02], ["Te", 0.8, -2.78, 1.57], ["O", -2.71, -1.0, 1.71], ["O", -2.81, 1.53, -1.15], ["Te", 3.5, -0.25, -0.48], ["O", -0.35, -2.05, 2.86], ["Te", -1.75, -0.44, 3.23], ["Te", 0.69, 2.11, -3.04], ["Te", 1.0, -2.92, -2.54]], "+1, not settled": [["O", -1.16, 0.54, -0.87], ["O", -0.03, 0.88, 1.36], ["Te", -1.34, -1.98, 1.05], ["O", 0.28, -1.94, -1.89], ["Te", 1.82, 1.56, -1.5], ["O", 2.56, -0.3, 1.81], ["O", 2.26, -2.2, -0.06], ["O", -2.25, -0.72, 2.17], ["Te", 1.45, 1.36, 2.55], ["O", -2.68, -1.81, -0.41], ["O", 2.3, 2.62, -0.01], ["O", 3.38, 0.24, -0.98], ["O", 0.0, -2.16, 2.94], ["Te", -0.72, -1.29, -3.33], ["O", 0.38, 3.14, -1.86], ["Te", -3.1, 1.59, -1.4]], "-1, not settled": [["O", 0.32, 0.07, -1.52], ["O", 0.14, -1.56, 0.34], ["Te", -2.53, 0.07, -0.01], ["O", -1.07, 1.16, 2.23], ["Te", 0.6, 2.11, 1.95], ["O", 2.46, 1.61, -0.82], ["O", -2.3, 1.21, -1.65], ["O", 2.06, -0.89, 2.23], ["Te", 1.15, 2.04, -2.16], ["O", 0.0, 3.16, 0.48], ["Te", 0.85, -2.69, 1.85], ["Te", 3.46, -0.04, -0.21], ["O", -0.34, -1.93, 3.08], ["O", -2.76, -0.86, 2.27], ["Te", 1.12, -2.9, -2.02], ["O", -2.18, -1.53, -2.67]]}}}, "notes": {"on all the methods": ["Charges from +5 to −3 were calculated, in a supercell of 48 atoms whose images lie 9.7 Å apart. There, at one mean-value k-point, away from Γ, VASP relaxed 42 defect structures with PBEsol, and then, with r²SCAN, the best at each charge that the defect held. A relaxation stops, often at its first step in the second functional, once it is predicted to gain under 4 meV more in the first or 8 meV in the second (16 after its first step), and that gain is counted. One that runs out of steps may have up to 50 meV left. The size correction (after Kumagai and Oba) uses a static permittivity of 19 to 24 by axis.", "Only its likeliest places were calculated, so a lower one may have been missed.", "A guest that takes a host atom's site, and leaves that atom between the others, can count as this defect too, but the search often misses such forms. The values aren't compared with those of the two as separate defects, which may cost less.", "Only the nearest neighbours are listed, so longer bonds may be left out.", "Every value leaves out spin–orbit coupling, which in r²SCAN narrows the host's gap by 0.09 eV (3%).", "The host was relaxed with its symmetry kept. On a coarser k-mesh that both codes took, VASP's gap with the supercell's PAW files differs from our DFT code's in HSE06 by +0.014 eV (+0.3%), and in DD-RSH-CAM by −0.061 eV (−1.2%). The conduction-band bottom is set by our DFT code's gap, so depths below it from VASP's cells would change by as much against VASP's own.", "DD-RSH-CAM's share of exact exchange comes from the electronic permittivity in r²SCAN, and wasn't made self-consistent. Fitted to the screening in the random-phase approximation on r²SCAN's bands, its inverse range is 1.34 Å⁻¹.", "The search can miss a lower structure. In the quickest 59 settled defects of a random sample, twelve further random starting structures at each charge that they held lowered the least energy at some Fermi level by over 0.1 eV in 8, in r²SCAN's first supercell, and by up to 1.3 eV (26% of that gap). This record's search had no such random structures.", "To scale any error here, 0.1 eV is 2.4% of this crystal's gap in HSE06. The tests and other runs of ours that the methods' notes cite mostly used earlier builds of the programs."], "on r²SCAN": ["The band edges are HSE06's, by our DFT code, 4.2 eV apart, with the top placed by VASP. Aligned by the mean electrostatic potential, HSE06's valence-band top lies 0.56 eV below r²SCAN's, and its conduction-band bottom 0.20 eV above r²SCAN's, whose gap is 3.41 eV with the supercell's settings. Unless it is said below, a deep level stays put while those edges move, so its depth changes by that edge's shift.", "The defect's levels aren't settled, since at a charge of +5, +3 and −3 a rearrangement reached the far half of the cell. Started from the same rearrangement, the perfect supercell gains nothing that matters in PBEsol, so the rearrangement is the defect's own, and reaches too far for this cell.", "The study goes on without counting those runs of the defect, so none of the numbers below is settled. That leaves no calculated state at a charge of −3, though one there may be stable. It may lie far lower, so any formation energy below may be far too high, and any charge beyond those that were calculated is a guess. It takes more than one electron at once, but there the charge +2 lies 0.08 eV higher, so near that a negative U isn't shown. (+1/−1) lies 2.75 eV above the valence-band top and 1.42 eV below the conduction-band bottom. It takes more than one electron at once (negative U), and there the charge 0 lies 0.40 eV higher.", "At a charge of +3, it has 3 O at 1.51 to 1.56 Å, and one O atom has moved 1.3 Å towards it. At a charge of +4, with one unpaired electron and 61% of the atoms' spin on one Te, it has 4 O at 1.52 to 1.58 Å, and 2 Te atoms have moved 0.8 to 0.9 Å away from it. At a charge of +5, it has 4 O at 1.53 to 1.57 Å, and 2 Te atoms have moved 0.8 Å away from it.", "Where the energy is below zero, the defect would form until it had moved the Fermi level.", "At a charge of −1 the defect can capture a hole from the valence-band top, which frees 2.35 eV. Its luminescence isn't settled, since its levels aren't, so these numbers are only for information. The atoms then move, by 4.8 amu^½ Å in mass-weighted distance, and give 0.64 eV to phonons, so the emission peaks at 1.72 eV. Of that relaxation, 0.24 eV is the correction for the cell's size, mostly for the ions' polarisation beyond it. The motion and its forces are only those within the cell. By the forces that set off that motion, the phonons' mean energy is 47 meV, and so the Huang–Rhys factor is 13. That makes the band 0.41 eV wide at half its height in the cold, and 0.48 eV at 300 K. The two states' parabolas cross 1.2 eV up, which is the classical barrier to capture without light. Any error in HSE06's gap passes into these energies. This capture is at the level (0/−1), 2.35 eV above the valence-band top and 1.81 eV below the conduction-band bottom. That isn't among the levels above, since the state at a charge of 0 misses being stable by 0.40 eV where it comes nearest. In that state, with one unpaired electron and 47% of the atoms' spin on one Te, it has 2 O at 1.54 to 1.60 Å, and one Te atom has moved 1.2 Å away from it.", "At a charge of +5, +3, +1, −1, −2 and −3 at least one starting structure didn't settle, or moved atoms too far out for this cell, and is left out. At a charge of +5 the correction for the cell's size is 2.7 eV. It takes the charge as a point, and hasn't been tested here at so high a charge, so what rests on that state is less sure than usual.", "These further numbers aren't settled. States at a charge of +5, +3 and −3 aren't counted, since a rearrangement reached the far half of the cell. If they are counted, then by r²SCAN's own states, at +5, +4, +3, +2, +1, 0, −1, −2 and −3, (+5/+1) lies 1.52 eV below the conduction-band bottom, (−1/−3) lies 0.78 eV below the conduction-band bottom and the uncounted state at a charge of +3 misses being stable by 0.07 eV. The formation energy in mid-gap is then 3.09 eV, under the conditions of growth that favour the defect most.", "The chemical potentials rest on energies at 0 K in r²SCAN, by our DFT code, of the elements, the host and any competing phases, each relaxed within its symmetry and searched for lower magnetic states in small cells. Those phases were picked from lists of known and predicted crystals by earlier calculations and learned potentials' estimates, so one may have been missed. Unmeasured cells that seem to be only the host with a little of the guest weren't counted."], "on HSE06": ["The defect's levels aren't settled, since at a charge of +5, +3 and −3 a rearrangement reached the far half of the cell. Started from the same rearrangement, the perfect supercell gains nothing that matters in PBEsol, so the rearrangement is the defect's own, and reaches too far for this cell. The study goes on without counting those runs of the defect, so none of the numbers below is settled. That leaves no calculated state at a charge of −3, though one there may be stable. It may lie far lower, so any formation energy below may be far too high, and any charge beyond those that were calculated is a guess.", "Our DFT code then relaxed the perfect cell and 13 of the defect's structures in HSE06, on the same lattice. The perfect cell's atoms moved by up to 0.02 Å, which gained 0.09 eV, and the defect's structures were given the same moves beforehand. The valence-band top and the gap of 4.20 eV are HSE06's by our DFT code for the crystal's own cell, whose atoms were relaxed likewise, but on a k-mesh and with its symmetry kept. That widened the gap by 0.03 eV.", "At each structure's end our DFT code searched for a lower electronic state, with the net spin free. The atoms were held in that search, so it can miss a state that is lower only once they have moved. For the states that count it found none more than 0.03 eV lower.", "At a charge of +5 the defect was also relaxed from the structure and spin that it has in DD-RSH-CAM, which gave the state that counts, whose gain on relaxing is from there. At a charge of +3 the defect was also relaxed from the structure and spin that it has in DD-RSH-CAM, which gave no clearly lower state that it holds tightly.", "It takes more than one electron at once (negative U), and there the charge +4 lies 0.18 eV higher. (+3/+1) lies 2.49 eV above the valence-band top and 1.71 eV below the conduction-band bottom. It takes more than one electron at once, but there the charge +2 lies 0.05 eV higher, so near that a negative U isn't shown. (+1/−1) lies 2.66 eV above the valence-band top and 1.53 eV below the conduction-band bottom. It takes more than one electron at once (negative U), and there the charge 0 lies 0.45 eV higher.", "At a charge of −1, it has 2 O at 1.55 to 1.60 Å, and one Te atom has moved 1.2 Å away from it. At a charge of +3, it has 3 O at 1.51 to 1.56 Å, and one O atom has moved 1.3 Å towards it. At a charge of +5, it has 4 O at 1.52 to 1.59 Å, and 2 Te atoms have moved 0.8 to 0.9 Å away from it.", "The defect's own relaxation in HSE06 gained 0.26 eV at +5, 0.05 eV at +4, 0.05 eV at +3, 0.03 eV at +2, 0.02 eV at +1, 0.03 eV at 0 and 0.03 eV at −1.", "At a charge of −1 the defect can capture a hole from the valence-band top, which frees 2.22 eV. Its luminescence isn't settled, since its levels aren't, so these numbers are only for information. The atoms then move, by 5.0 amu^½ Å in mass-weighted distance, and give 0.72 eV to phonons, so the emission peaks at 1.50 eV. Of that relaxation, 0.24 eV is the correction for the cell's size, mostly for the ions' polarisation beyond it. The motion and its forces are only those within the cell. By the forces that set off that motion, the phonons' mean energy is 48 meV, and so the Huang–Rhys factor is 15. That makes the band 0.44 eV wide at half its height in the cold, and 0.51 eV at 300 K. The two states' parabolas cross 0.79 eV up, which is the classical barrier to capture without light. Any error in HSE06's gap passes into these energies. This capture is at the level (0/−1), 2.22 eV above the valence-band top and 1.98 eV below the conduction-band bottom. That isn't among the levels above, since the state at a charge of 0 misses being stable by 0.45 eV where it comes nearest. In that state, with one unpaired electron and 51% of the atoms' spin on one Te, it has 2 O at 1.54 to 1.60 Å, and one Te atom has moved 1.2 Å away from it.", "At a charge of +5, +3, +1, −1, −2 and −3 at least one starting structure didn't settle, or moved atoms too far out for this cell, and is left out. At a charge of +5 the correction for the cell's size is 1.1 eV. It takes the charge as a point, and hasn't been tested here at so high a charge, so what rests on that state is less sure than usual.", "These further numbers aren't settled. States at a charge of +5, +3 and −3 aren't counted, since a rearrangement reached the far half of the cell before the hybrid's own relaxation. A state at a charge of −2 isn't counted, since a carrier is held only weakly or loosely, and a distortion that wasn't calculated might trap it. If they are counted, then by HSE06's own states, at +5, +4, +3, +2, +1, 0, −1, −2 and −3, (+5/+1) lies 1.56 eV below the conduction-band bottom, (−1/−3) lies 0.91 eV below the conduction-band bottom, the uncounted state at a charge of +3 misses being stable by 0.10 eV and the uncounted state at a charge of −2 misses being stable by 0.77 eV. The energy of so spread an electron depends on the cell. At its one k-point, the perfect crystal's lowest empty level lies 0.30 eV above the conduction-band bottom, and the electron gains up to 0.18 eV by exchange with itself."], "on DD-RSH-CAM": ["The defect's levels aren't settled, since at a charge of +5, +3 and −3 a rearrangement reached the far half of the cell. Started from the same rearrangement, the perfect supercell gains nothing that matters in PBEsol, so the rearrangement is the defect's own, and reaches too far for this cell. The study goes on without counting those runs of the defect, so none of the numbers below is settled. That leaves no calculated state at a charge of −3, though one there may be stable. It may lie far lower, so any formation energy below may be far too high, and any charge beyond those that were calculated is a guess.", "Our DFT code then relaxed the perfect cell and 13 of the defect's structures in DD-RSH-CAM, on the same lattice. The perfect cell's atoms moved by up to 0.05 Å, which gained 0.74 eV, and the defect's structures were given the same moves beforehand. The valence-band top and the gap of 4.97 eV are DD-RSH-CAM's by our DFT code for the crystal's own cell, whose atoms were relaxed likewise, but on a k-mesh and with its symmetry kept. That widened the gap by 0.08 eV. DD-RSH-CAM's share of exact exchange falls from 100% at short range to 20% at long range, which is the inverse of the crystal's electronic permittivity, and is half way between at 0.4 Å.", "At each structure's end our DFT code searched for a lower electronic state, with the net spin free. The atoms were held in that search, so it can miss a state that is lower only once they have moved. For the states that count it found none more than 0.03 eV lower.", "At a charge of +5 the defect was also relaxed from the structure and spin that it has in HSE06, which gave no clearly lower state that it holds tightly. At a charge of +3 the defect was also relaxed from the structure and spin that it has in HSE06, which gave no clearly lower state that it holds tightly.", "It takes more than one electron at once, but there the charge +4 lies 0.02 eV higher, so near that a negative U isn't shown. (+3/+1) lies 3.00 eV above the valence-band top and 1.97 eV below the conduction-band bottom. It takes more than one electron at once (negative U), and there the charge 0 lies 0.52 eV higher.", "That puts (+5/+4) 2.56 eV, (+4/+3) 2.54 eV, (+3/+1) 1.67 eV and (+1/−1) 1.42 eV below HSE06's conduction-band bottom.", "At a charge of −1, it has 2 O at 1.53 to 1.59 Å, and one Te atom has moved 1.2 Å away from it. At a charge of +1, it has 2 O at 1.52 to 1.60 Å, and one Te atom has moved 1.2 Å away from it. At a charge of +3, it has 3 O at 1.48 to 1.55 Å, and one O atom has moved 1.4 Å towards it. At a charge of +5, it has 4 O at 1.51 to 1.57 Å, and 2 Te atoms have moved 0.8 to 0.9 Å away from it.", "The defect's own relaxation in DD-RSH-CAM gained 0.45 eV at +5, 0.35 eV at +4, 0.29 eV at +3, 0.17 eV at +2, 0.10 eV at +1, 0.12 eV at 0 and 0.17 eV at −1.", "At a charge of +1 the defect can capture a hole from the valence-band top, which frees 2.98 eV. Its luminescence isn't settled, since its levels aren't, so these numbers are only for information. The atoms then rearrange, by 23.3 amu^½ Å in mass-weighted distance, and give 1.67 eV to phonons, so the emission peaks at 1.31 eV. Of that relaxation, 0.29 eV is the correction for the cell's size, mostly for the ions' polarisation beyond it. The motion and its forces are only those within the cell. An atom moves by 1.5 Å or more, even to the nearest copy of the final structure. By the forces that set off that motion, the phonons' mean energy is 34 meV, and so the Huang–Rhys factor is 49. That makes the band 0.57 eV wide at half its height in the cold, and 0.74 eV at 300 K. The two states' parabolas cross 0.26 eV up, which is the classical barrier to capture without light. Any error in DD-RSH-CAM's gap passes into these energies. This capture is at the level (+2/+1), 2.98 eV above the valence-band top and 1.99 eV below the conduction-band bottom. That isn't among the levels above, since the state at a charge of +2 misses being stable by 0.02 eV where it comes nearest. In that state, with one unpaired electron and 68% of the atoms' spin on one Te, it has 3 O at 1.47 to 1.55 Å, and one O atom has moved 1.5 Å towards it.", "At a charge of +5, +3, +1, −1, −2 and −3 at least one starting structure didn't settle, or moved atoms too far out for this cell, and is left out. At a charge of +5 the correction for the cell's size is 1.3 eV. It takes the charge as a point, and hasn't been tested here at so high a charge, so what rests on that state is less sure than usual.", "These further numbers aren't settled. States at a charge of +5, +3 and −3 aren't counted, since a rearrangement reached the far half of the cell before the hybrid's own relaxation. A state at a charge of −2 isn't counted, since in the hybrid even the atoms far from the defect moved a long way. If they are counted, then by DD-RSH-CAM's own states, at +5, +4, +3, +2, +1, 0, −1, −2 and −3, (+5/−1) lies 1.84 eV below the conduction-band bottom, (−1/−3) lies 1.32 eV below the conduction-band bottom, the uncounted state at a charge of +3 misses being stable by 0.17 eV and the uncounted state at a charge of −2 misses being stable by 0.69 eV."]}, "run_times": ["HSE06 single point, with a search for lower states, in our DFT code, 2 runs (48 to 49 atoms): 151 to 241 s each on 8 vCPUs (AMD EPYC).", "HSE06 relaxation, with a search for lower states, in our DFT code, 14 runs (48 to 49 atoms): 140 to 962 s each on 8 vCPUs (AMD EPYC, Intel Xeon).", "HSE06 band edges of the host in our DFT code (12 atoms): 13 s on 16 vCPUs (AMD EPYC).", "HSE06 relaxation of the host's own cell in our DFT code (12 atoms): 64 s on 8 vCPUs (Intel Xeon).", "HSE06 band edges of the host in our DFT code (12 atoms): 73 s on 8 vCPUs (Intel Xeon).", "DD-RSH-CAM single point, with a search for lower states, in our DFT code, 2 runs (48 to 49 atoms): 201 to 522 s each on 8 vCPUs (AMD EPYC, Intel Xeon).", "DD-RSH-CAM relaxation, with a search for lower states, in our DFT code, 16 runs (48 to 49 atoms): 189 to 2,260 s each on 8 vCPUs (AMD EPYC, Intel Xeon).", "DD-RSH-CAM band edges of the host in our DFT code (12 atoms): 32 s on 16 vCPUs (AMD EPYC).", "DD-RSH-CAM relaxation of the host's own cell in our DFT code (12 atoms): 380 s on 8 vCPUs (Intel Xeon).", "DD-RSH-CAM band edges of the host in our DFT code (12 atoms): 66 s on 8 vCPUs (AMD EPYC)."]}